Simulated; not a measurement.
{"formula": "Rb2YbI4", "space_group": "I4/mmm", "property": "orbital make-up of the electronic states", "method": {"name": "r²SCAN+rVV10, with Löwdin's projections of the states", "program": "our DFT code", "known_error": "In our tests on 61 crystals, our DFT code and VASP agreed within 0.05 eV on a centre and 1 point on a share nine times in ten, but another choice of orbitals often changes a share by 10 to 60% of itself, and typically moves a centre by 0.1 eV, or by 0.3 for an early metal's d and 0.7 for a metal's p."}, "notes": ["Our DFT code projects the states on free atoms' orbitals, made orthogonal by Löwdin's method, and our own script averages over energy, so counts and shares are approximate.", "A shell's centre is the mean energy of the middle 80% of its filled states, over all its element's atoms, and its marks are the means around their 10% and 90% points. Its count includes its share of the bonds, so a formally empty shell has one too.", "Energies are from the valence-band top, and states are counted down to −12 eV, or −17 for Rb 4p, Yb 5d and I 5p. A shell may have gaps between its marks, so its centre is a mean and needn't be a level. Weight in a distant band can pull a mark far out, and the centre too.", "The shares of the highest filled and the lowest empty state are means over any states that are degenerate with them. Those within 0.3 eV can differ, since a flatter band nearby can outweigh that state.", "The rest of the states lies in shells that aren't named, such as most elements' outer s, or in no orbital, as between the atoms. Most metals' empty p shells aren't projected on, so their neighbours' counts and shares take in part of that weight.", "The d shell of Yb is wide enough to take in part of the neighbours' states, so its weight in the filled states can be too high.", "These states are calculated without spin–orbit coupling, which would split I 5p, Rb 4p and Yb 4f, and could mix or swap the make-up of the band edges.", "The remaining notes are on the crystal's structure and ground state.", "r²SCAN binds trivalent Yb too weakly, by about 0.6 eV for each Yb atom beyond its usual error, and divalent YbCl₂ by 0.4, in our tests against measurement.", "r²SCAN puts ytterbium's filled 4f states too high, so the real gap may be much wider than r²SCAN's.", "With spin–orbit coupling a gap in r²SCAN+rVV10 is usually too narrow, so it needn't be nearer the real one than the gap without."], "values": {"filled_shells": {"Rb 4p": {"electrons_per_atom": 6.0, "centre_eV": -13.23, "lower_mark_eV": -13.3, "upper_mark_eV": -13.2}, "Yb 5d": {"electrons_per_atom": 1.7, "centre_eV": null, "lower_mark_eV": null, "upper_mark_eV": -3.9}, "Yb 4f": {"electrons_per_atom": 14.0, "centre_eV": -0.07, "lower_mark_eV": -0.1, "upper_mark_eV": 0.0}, "I 5p": {"electrons_per_atom": 5.5, "centre_eV": -4.2, "lower_mark_eV": -5.4, "upper_mark_eV": -3.4}}, "shares_within_0.3_eV_of_the_valence_band_top_percent": {"Yb 4f": 99}, "shares_within_0.3_eV_of_the_conduction_band_bottom_percent": {"Yb 5d": 68, "I 5p": 2, "the rest": 30}, "shares_of_the_highest_filled_state_percent": {"Yb 4f": 98, "I 5p": 2}, "shares_of_the_lowest_empty_state_percent": {"Yb 5d": 89, "the rest": 11}}, "structure": {"cell": {"a": 6.011, "c": 18.299}, "sites": [["Rb", "4e", 0, 0, 0.3632], ["Yb", "2a", 0, 0, 0], ["I", "4c", 0, 0.5, 0], ["I", "4e", 0, 0, 0.1685]], "relaxed_in": "r²SCAN+rVV10", "starting_structure": "a calculated one from the Alexandria database"}, "ground_state": {"method": "r²SCAN+rVV10", "program": "our DFT code", "energy_above_hull_meV_per_atom": 59, "magnetic_order": "none"}, "notes_on_the_results": {"notes": ["Part of Yb 5d lies far down, among the s bands, which pull its lower mark down to −14.7 eV, and can pull its centre too, which comes out at −6.94 eV, so neither is given as a value.", "The highest energy at which Rb 4p holds most of the states is −13.13 eV, and the next band begins 6.55 eV above that."]}, "run_times": {"this_property": ["Our DFT code, r²SCAN+rVV10 single point with density of states (7 atoms, 5×5×5 k-mesh, 10×10×10 k-mesh for the density of states): 24 s on 16 vCPUs (Intel Xeon)."]}}